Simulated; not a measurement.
{"formula": "C13H9N2O3ReS", "space_group": "P-1", "property": "spin–orbit splittings at the band edges", "method": {"name": "r²SCAN with spin–orbit coupling", "program": "dft", "known_error": "In our tests on 11 semiconductors with no atom heavier than tellurium, r²SCAN's split-off energies were typically 5% under the measured ones (in Carrier and Wei, arXiv:cond-mat/0403409), while its gaps are usually too narrow, and its spin splittings have had only one test against measurement (Sakano et al., arXiv:1205.3005)."}, "notes": ["The bands, and so the gap, were made self-consistent with spin–orbit coupling, with no atom moved.", "The crystal has an inversion, which with time reversal keeps every level twofold, so no band's spins are split.", "Coordinates of k are in the reciprocal axes of the conventional cell."], "caution": "The crystal's structure or ground state is in some doubt; see the notes after the results.", "values": {"r²SCAN_gap_without_the_coupling_eV": 1.76, "r²SCAN_gap_with_the_coupling_eV": 1.75, "valence_top_at": "near k = (−0.33, 0.33, 0.08)", "conduction_bottom_at": "near k = (0.46, 0, −0.38)", "valence_spin_splitting_meV": 0, "valence_spin_splitting_coefficient_α_eV_Å": 0, "conduction_spin_splitting_meV": 0, "conduction_spin_splitting_coefficient_α_eV_Å": 0}, "structure": {"cell": {"a": 7.988, "b": 8.401, "c": 10.402, "alpha": 100.79, "beta": 103.12, "gamma": 95.27}, "sites": [["N", "2i", 0.0167, 0.1593, 0.2941], ["N", "2i", 0.0726, 0.5937, 0.8163], ["H", "2i", 0.0569, 0.0598, 0.6587], ["H", "2i", 0.0709, 0.2373, 0.9176], ["H", "2i", 0.0783, 0.6206, 0.5219], ["H", "2i", 0.2356, 0.9161, 0.4723], ["H", "2i", 0.2498, 0.7765, 0.183], ["H", "2i", 0.2673, 0.48, 0.9133], ["H", "2i", 0.3545, 0.5501, 0.2841], ["H", "2i", 0.4188, 0.3715, 0.3859], ["H", "2i", 0.4814, 0.142, 0.4954], ["Re", "2i", 0.2423, 0.809, 0.8093], ["C", "2i", 0.0183, 0.3338, 0.872], ["C", "2i", 0.0518, 0.0332, 0.353], ["C", "2i", 0.0989, 0.4142, 0.2404], ["C", "2i", 0.1292, 0.4693, 0.8702], ["C", "2i", 0.1477, 0.279, 0.3045], ["C", "2i", 0.1586, 0.6733, 0.183], ["C", "2i", 0.2162, 0.021, 0.4259], ["C", "2i", 0.2175, 0.5463, 0.2399], ["C", "2i", 0.2187, 0.9321, 0.977], ["C", "2i", 0.3158, 0.2738, 0.3762], ["C", "2i", 0.3506, 0.1443, 0.438], ["C", "2i", 0.3694, 0.9976, 0.7806], ["C", "2i", 0.4537, 0.741, 0.8946], ["O", "2i", 0.2014, 0.0091, 0.077], ["O", "2i", 0.4231, 0.3087, 0.0546], ["O", "2i", 0.4427, 0.1121, 0.7601], ["S", "2i", 0.2493, 0.6468, 0.583]], "relaxed_in": "r²SCAN+rVV10", "starting_structure": "a measured one from the Crystallography Open Database"}, "ground_state": {"method": "r²SCAN+rVV10", "program": "dft", "energy_above_hull_meV_per_atom": 221, "magnetic_order": "none"}, "notes_on_the_results": {"notes": ["Without the coupling, neither edge is a threefold level that lies clear of the other bands, so no split-off energy is given.", "The remaining notes are on the crystal's structure and ground state.", "Its volume ends 7% smaller than in the measured structure from which it began. The calculation leaves out thermal and zero-point expansion.", "In our tests on crystals of molecules, so narrow a gap in r²SCAN+rVV10 was typically 25 to 40% narrower than HSE06's."]}, "run_times": {"this_property": ["r²SCAN single point, 2 runs (58 atoms): 17 s (18 k-points) and 42 s (72 k-points) on 16 vCPUs (Intel Xeon).", "r²SCAN single point with band energies, 2 runs (58 atoms, 18 k-points): 18 s (bands at 82 k-points) and 27 s (bands at 31 k-points) on 16 vCPUs.", "r²SCAN+SOC single point with band energies (58 atoms, 18 k-points, with a search for the band edges over many further k-points): 40 s on 16 vCPUs (Intel Xeon).", "Together these used 38 vCPU-minutes."]}}